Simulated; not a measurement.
{"material": "amorphous Si₆₃Y₃₇ oxynitride with 16% N", "family": "silicate, aluminate and oxynitride glasses", "design": {"Al": 0, "Mg": 0, "Sr": 0, "La": 0, "Y": 37, "Sc": 0, "Ta": 0, "Ti": 0, "nitrogen": 16}, "nominal_atomic_percent": {"Si": 23.5, "Y": 13.8, "O": 52.66, "N": 10.03}, "method": "A learned potential (a NEP fitted to r²SCAN) cooled 16 melts of about 401 atoms from 3952 K at 7 K/ps in LAMMPS. Anions were kept from pairing in the melts, and any percentage of N in the name is of the anions. The densities and neighbours are the potential's, at 300 K, over the 16 that stayed amorphous. The mean coordination counts the anions around a cation, which lie within 2.1 Å of Si and 3 Å of Y, or 0.1 Å more for nitrogen. The neighbours are counted in the same way. The rest are means over small cells, which the potential quenched faster. r²SCAN in the DFT code relaxed the atoms without spin, in a cell whose volume the potential had set, and HSE06 was run on the result. A gap lies between a cell's highest filled and lowest empty levels at Γ, so tail and defect states count. The formation energy is from the elements' crystals and O₂ and N₂ molecules, with no correction. The quench is many orders of magnitude faster than any real melt's, and the glass has no hydrogen or pores, so a deposited film may be denser or lighter. This composition may crystallise, unmix or lose nitrogen when it is really melted.", "check_against_measurements": {"summary": "This method's density was compared with 56 measurements on bulk silicate, aluminate and oxynitride glasses, of which 23 were new after the potential's last refit. It was 4% low on average and 11% low at worst, in the only glass with Ta, and a change between two glasses was off by 3.7% (root mean square). Only one glass had Ti, and every one with nitrogen also had Mg, Sr, Sc, Y or La. The number density is the same quantity over the known mean mass, so it has the same errors. No deposited film was compared, and nor was any gap, formation energy or coordination number.", "properties": {"density": {"bar": "met", "least_change_taken_as_resolved": "8%"}, "number density": {"bar": "met", "least_change_taken_as_resolved": "8%"}}}, "density_g_per_cm3": {"mean": 3.572, "standard_error": 0.014}, "atoms_per_nm3": {"mean": 74.942, "standard_error": 0.268}, "mean_coordination": {"mean": 4.953, "standard_error": 0.009}, "formation_energy_ev_per_atom": {"mean": -2.914, "standard_error": 0.014}, "r2scan_gap_ev": {"mean": 3.923, "standard_error": 0.135}, "hse06_gap_ev": {"mean": 4.85, "standard_error": 0.142}, "each_glass_density_g_per_cm3": [3.671, 3.634, 3.601, 3.469, 3.522, 3.553, 3.542, 3.626, 3.517, 3.599, 3.538, 3.564, 3.538, 3.601, 3.646, 3.529], "neighbours": {"Si": {"O": {"number": 3.026, "distance_angstrom": 1.644}, "N": {"number": 0.979, "distance_angstrom": 1.714}}, "Y": {"O": {"number": 5.731, "distance_angstrom": 2.373}, "N": {"number": 0.836, "distance_angstrom": 2.516}}}, "small_cells": {"asked": 6, "relaxed": 6, "with_hse06": 6, "whose_relaxation_ended_early": 0, "with_crystalline_order": 0}, "run_times": ["a learned potential's quench at 7 K/ps in LAMMPS, 4 melts to a run, 4 runs (397 to 402 atoms): 3,435 to 4,429 s each on 4 vCPUs (AMD EPYC, Intel Xeon).", "a learned potential's quench of 6 small cells in LAMMPS (83 atoms): 251 s on 4 vCPUs (AMD EPYC).", "r²SCAN relaxation, 6 runs (78 to 83 atoms): 23 to 76 s each on 16 vCPUs (AMD EPYC, Intel Xeon).", "r²SCAN single point, 6 runs (78 to 83 atoms): 6 to 9 s each on 16 vCPUs (AMD EPYC, Intel Xeon).", "HSE06 single point, 6 runs (78 to 83 atoms): 13 to 21 s each on 16 vCPUs (AMD EPYC, Intel Xeon)."]}